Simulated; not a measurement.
{"formula": "Sc3BiAsO", "space_group": "P2_1/m", "property": "Bader charges", "method": {"name": "r²SCAN, with Bader's analysis of the density", "program": "our DFT code", "known_error": "In our tests on over 100 crystals, our DFT code's and VASP's mean charges of an element differed by 0.01 e in the median, and by about 0.3 e at most, in perchlorates, where our DFT code's match a calculation with all the electrons."}, "notes": ["Sites are numbered by element in the order of the structure's list, and are given only where an element's atoms differ by 0.05 e or more.", "A Bader charge is not an oxidation state: in a salt it's usually smaller, and in an alloy it also counts how the atoms share the space.", "Our own script averages the atoms' charges, and gives any maximum of the density on a bond between two like atoms of a non-metal or metalloid to those atoms.", "Electrons between the atoms, as in an electride, count as an atom's unless the density has a maximum there.", "The values leave out spin–orbit coupling."], "structure": {"cell": {"a": 8.311, "b": 3.884, "c": 8.339, "beta": 101.19}, "sites": [["Sc", "2e", 0.0804, 0.25, 0.3527], ["Sc", "2e", 0.3471, 0.25, 0.9882], ["Sc", "2e", 0.6258, 0.25, 0.3396], ["Bi", "2e", 0.6704, 0.25, 0.7158], ["As", "2e", 0.1483, 0.25, 0.6794], ["O", "2e", 0.5914, 0.25, 0.0857]], "relaxed_in": "r²SCAN", "starting_structure": "a calculated one from the Alexandria database"}, "values": {"mean_charges_e": {"Sc": 1.68, "Bi": -1.72, "As": -1.92, "O": -1.4}, "charges_of_unlike_sites_e": {"Sc1": 1.56, "Sc2": 1.83, "Sc3": 1.65}, "mean_basin_volumes_Å3": {"Sc": 12.3, "Bi": 46.3, "As": 36.0, "O": 12.9}}, "ground_state": {"method": "r²SCAN", "program": "our DFT code", "energy_above_hull_meV_per_atom": 98, "magnetic_order": "none"}, "run_times": {"this_property": ["Our DFT code, r²SCAN single point with Bader charges (12 atoms, 336 k-points): 23 s on 16 vCPUs (Intel Xeon)."]}}